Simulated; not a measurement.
{"formula": "CuAgZnAl", "space_group": "P4mm", "property": "relaxed structure and formation energy", "method": {"name": "r²SCAN", "program": "dft", "known_error": "On alloys and other crystals with few anions or none in our tests, it missed measured formation enthalpies by 0.05 eV per atom and volumes by 1.5% on average. Its competing phases and elements may have used any of our builds. Put on one zero, their energies agreed within 0.13 meV per atom in nine of ten, but about one magnetic run in fifty ended in another state."}, "notes": ["A learned potential took the relaxation's first steps, and DFT finished it. No distortion of lower symmetry was looked for, except any that an order of spins or orbitals brings, so the crystal may be unstable against one.", "The hull is built from a list of measured and predicted phases of these elements, in the same method. Most of those were relaxed by a learned potential and then loosely by DFT, which in a few left the potential's cell as it was.", "In our tests the cohesive energies of 22 transition metals missed by 0.4 eV per atom on average, and a compound carries its elements' errors in proportion.", "The states at the Fermi level are averaged over about 0.1 eV.", "The formation energy is relative to fcc Cu, fcc Ag, hcp Zn and fcc Al.", "Our list of phases has no other structure of this formula, so none was compared."], "structure": {"cell": {"a": 2.957, "c": 6.504}, "sites": [["Cu", "1a", 0, 0, 0], ["Ag", "1a", 0, 0, 0.5034], ["Zn", "1b", 0.5, 0.5, 0.7784], ["Al", "1b", 0.5, 0.5, 0.2225]], "relaxed_in": "r²SCAN", "before_relaxation": {"source": "a calculated one from the Alexandria database", "space_group": "P4mm", "cell": {"a": 2.932, "c": 6.909}, "sites": [["Cu", "1a", 0, 0, 0], ["Ag", "1a", 0, 0, 0.4972], ["Zn", "1b", 0.5, 0.5, 0.7751], ["Al", "1b", 0.5, 0.5, 0.2175]]}}, "values": {"formation_energy_eV_per_atom": -0.094, "energy_above_hull_meV_per_atom": 50, "cohesive_energy_eV_per_atom": 3.05, "band_gap_eV": 0.0, "states_at_fermi_level_per_eV_per_atom": 0.19, "unenhanced_sommerfeld_coefficient_mJ_per_K2_per_mol_of_atoms": 0.45, "density_g_per_cm3": 7.7, "volume_Å3_per_atom": 14.22, "magnetic_order": "none", "dimensions_of_bonding": 3, "is_polar": true, "nearest_neighbours_Å": {"Cu–Al": 2.54, "Cu–Zn": 2.54, "Ag–Zn": 2.75}, "neighbours": {"Cu": "4 Zn at 2.54 Å, 4 Al at 2.54 Å and 4 Cu at 2.96 Å", "Ag": "4 Zn at 2.75 Å, 4 Al at 2.78 Å and 4 Ag at 2.96 Å", "Zn": "4 Cu at 2.54 Å, 4 Ag at 2.75 Å, 1 Al at 2.89 Å and 4 Zn at 2.96 Å", "Al": "4 Cu at 2.54 Å, 4 Ag at 2.78 Å, 1 Zn at 2.89 Å and 4 Al at 2.96 Å"}, "shortest_distances_of_other_pairs_Å": {"Cu–Ag": 3.23}, "lowest_mixture_of_other_formulas": [{"formula": "CuAl", "space_group": "C2/m", "share_of_atoms": 0.5, "formation_energy_eV_per_atom": -0.238, "structure_is_from": "the Materials Project"}, {"formula": "Ag6Zn7", "space_group": "R-3m", "share_of_atoms": 0.406, "formation_energy_eV_per_atom": -0.052, "structure_is_from": "Alexandria"}, {"formula": "Ag2Zn", "space_group": "P-62m", "share_of_atoms": 0.094, "formation_energy_eV_per_atom": -0.038, "structure_is_from": "Alexandria"}], "energy_above_that_mixture_meV_per_atom": 50}, "notes_on_the_results": {"notes": ["No lower state came from starting with parallel spins."]}, "run_times": {"relaxation_and_ground_state": ["The learned potential PET-MAD, first guess at the structure, which DFT may not use (4 atoms): 12 s on 4 vCPUs (AMD EPYC).", "r²SCAN single point, 4 runs (4 atoms): from 6 s (576 k-points, light settings) to 10 s (576 k-points, spin-polarised, light settings) on 4 vCPUs (AMD EPYC), summing to 33 s.", "r²SCAN relaxation (4 atoms, 648 k-points, 5 steps): 12 s on 4 vCPUs (AMD EPYC).", "r²SCAN relaxation (4 atoms, 3,584 k-points, 11 steps): 23 s on 16 vCPUs (AMD EPYC).", "r²SCAN single point with band energies (4 atoms, 768 k-points, bands at 325 k-points): 14 s on 4 vCPUs (AMD EPYC).", "Together these used 11 vCPU-minutes."]}}